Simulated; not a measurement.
{"formula": "Ba3PbHf2O9", "space_group": "P-3m1", "property": "effective masses", "method": {"name": "r²SCAN without spin–orbit coupling or phonons, as the bare bands' conductivity masses, averaged over each edge's carriers at 300 K", "program": "The DFT code and BoltzTraP2 26.3.1", "known_error": "In our tests against HSE06 with spin–orbit coupling, r²SCAN's mean masses were 8% off for the electrons of 12 semiconductors and 13% off for the holes of nine, which were mostly too light."}, "notes": ["A carrier's mass is the harmonic mean over directions.", "The distance to the next band is the least at one k-point, among the states within 0.1 eV of the edge.", "The remaining notes are on the crystal's structure and ground state.", "The gap in r²SCAN is typically 20 to 30% too narrow, by our tests."], "structure": {"cell": {"a": 5.953, "c": 7.295}, "sites": [["Ba", "1a", 0, 0, 0], ["Ba", "2d", "1/3", "2/3", 0.336], ["Pb", "1b", 0, 0, 0.5], ["Hf", "2d", "1/3", "2/3", 0.8379], ["O", "3e", 0.5, 0, 0], ["O", "6i", 0.1702, 0.8298, 0.6719]], "relaxed_in": "r²SCAN", "starting_structure": "a calculated one from the Alexandria database"}, "values": {"electron_mass_mₑ": 1.0, "electron_masses_by_direction_mₑ": {"in the ab plane": 1.0, "along c": 1.0}, "electron_density_of_states_mass_mₑ": 2.1, "effective_density_of_conduction_states_at_300_K_per_cm3": 7.6e+19, "conduction_bottom_at": "Γ", "distance_to_the_next_conduction_band_eV": 1.58, "hole_mass_mₑ": 2.1, "hole_masses_by_direction_mₑ": {"in the ab plane": 2.1, "along c": 2.2}, "hole_density_of_states_mass_mₑ": 6.9, "effective_density_of_valence_states_at_300_K_per_cm3": 4.6e+20, "valence_top_at": "A", "distance_to_the_next_valence_band_eV": 0.0}, "ground_state": {"method": "r²SCAN", "program": "dft", "energy_above_hull_meV_per_atom": 0, "magnetic_order": "none"}, "notes_on_the_results": {"notes": ["Three bands meet at the valence top, to within 5 meV."]}, "run_times": {"this_property": ["r²SCAN single point with band energies (15 atoms, 4×4×4 k-mesh, bands at 38 k-points): 23 s on 4 vCPUs (Intel Xeon).", "r²SCAN single point with band energies, 5 runs (15 atoms, 4×4×4 k-mesh): from 10 s (bands at 86 k-points) to 43 s (bands at 320 k-points) on 16 vCPUs, summing to 1.7 min.", "BoltzTraP2, band interpolation and Boltzmann transport (15 atoms, 10 bands, 573 irreducible k-points): 24 s on 4 vCPUs (Intel Xeon).", "Together these used 30 vCPU-minutes."]}}